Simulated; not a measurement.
{"formula": "Na2AgSb", "space_group": "Cmcm", "property": "dielectric response", "method": {"name": "r²SCAN perturbation theory for the field, and r²SCAN+rVV10 finite displacements for the vibrations, at 0 K", "program": "dft", "known_error": "In our tests against measurements, in r²SCAN, electronic permittivities over 5, in transition metals' compounds, were typically 16% too high (12 crystals), and static ones under 20 in those compounds were 13% off (10, mostly measured at room temperature)."}, "notes": ["In our tests on crystals that have gaps under 1.5 eV and no Pb or Bi, the electronic permittivity was up to 40% off.", "The indices and the reflectance, at normal incidence, hold well below the gap and above the vibrations, and the polarisability is by Clausius and Mossotti's relation. A single permittivity is a mean over directions, and the single index and the reflectance follow from the mean electronic permittivity. The principal indices are listed lowest first, and the birefringence is their spread.", "Tensors have x along a and y in the plane of a and b, and a Born tensor is that of the atom at its site's listed position, with a row for each direction of the field.", "The listed frequencies are harmonic, at Γ and transverse, with each degenerate set given once. Stability away from Γ wasn't calculated.", "The values leave out spin–orbit coupling.", "The remaining notes are on the crystal's structure and ground state.", "Without spin–orbit coupling, a narrow gap in r²SCAN+rVV10 of a compound of Sb, Te, Hg or Tl can be too wide as well as too narrow."], "caution": "Some of these results are doubtful; see the notes after them.", "values": {"static_permittivity": 15.8, "electronic_permittivity": 10.4, "ionic_permittivity": 5.46, "refractive_index": 3.22, "principal_refractive_indices": [2.671, 3.355, 3.564], "birefringence": 0.893, "reflectance_below_the_gap": 0.277, "electronic_polarisability_Å3_per_formula_unit": 18.6, "static_permittivity_tensor": [[10.6, 0, 0], [0, 18.1, 0], [0, 0, 18.9]], "electronic_permittivity_tensor": [[7.14, 0, 0], [0, 11.3, 0], [0, 0, 12.7]], "born_charges_e": [{"site": "Na", "mean": 1.15, "tensor": [[1.21, -0.08, 0], [0.12, 1.13, 0], [0, 0, 1.12]]}, {"site": "Ag", "mean": 0.42, "tensor": [[-0.38, 0, 0], [0, 0.87, -0.4], [0, -1.12, 0.76]]}, {"site": "Sb", "mean": -2.72, "tensor": [[-2.03, 0, 0], [0, -3.12, 0], [0, 0, -3.0]]}], "infrared_active_frequencies_cm-1": [50, 62, 101, 106, 114, 118, 161, 165, 174, 211], "permittivity_that_each_adds": [0.02, 0.0, 1.32, 1.43, 0.75, 0.37, 0.6, 0.77, 0.0, 0.19], "other_optical_frequencies_cm-1": [54, 74, 92, 97, 112, 117, 133, 138, 162, 163, 195], "highest_polar_longitudinal_frequency_cm-1": 218}, "structure": {"cell": {"a": 9.162, "b": 7.866, "c": 5.701}, "sites": [["Na", "8g", 0.1776, 0.3509, 0.25], ["Ag", "4a", 0, 0, 0], ["Sb", "4c", 0, 0.7084, 0.25]], "relaxed_in": "r²SCAN+rVV10", "starting_structure": "a measured one from the Crystallography Open Database"}, "ground_state": {"method": "r²SCAN+rVV10", "program": "dft", "energy_above_hull_meV_per_atom": 0, "magnetic_order": "none"}, "notes_on_the_results": {"notes": ["The least direct gap is only 0.98 eV in r²SCAN+rVV10, whose gaps are usually too narrow, so the electronic permittivity and the figures that grow with it may be too large. In our tests r²SCAN's ε∞ was 7% above measurement in GaAs, but 29% in Cu₂O, whose band edge has d states.", "Of the 5.46 that the ions add to the mean permittivity, 1.43 comes from the vibration at 106 cm⁻¹ (kinetic energy 76% Na and 15% Ag), 1.32 from that at 101 cm⁻¹ (73% Na and 25% Ag) and 0.77 from that at 165 cm⁻¹ (79% Na and 21% Sb). The polar vibrations' mean frequency, weighted by what each adds and taken over inverse squares, is 117 cm⁻¹.", "The lowest optical vibration's kinetic energy is 77% Ag and 18% Sb, and the highest one's 56% Ag, 29% Sb and 15% Na.", "The structure's symmetry forbids piezoelectricity.", "The remaining notes are on the crystal's structure and ground state.", "Learned potentials relaxed some other structures of this formula and put them higher, and DFT didn't calculate them, so one may still be lower."]}, "run_times": {"this_property": ["r²SCAN+rVV10 finite-difference Γ-point phonons with their ground state (8 atoms, 120 k-points): 48 s on 16 vCPUs (AMD EPYC).", "r²SCAN DFPT permittivity and Born charges with their ground state (8 atoms, 120 k-points, 9×9×9 k-mesh for the density and further k-points of its own for the field's response): 2.1 min on 16 vCPUs (AMD EPYC).", "Together these used 47 vCPU-minutes."]}}